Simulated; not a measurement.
{"film": "hydrogenated amorphous silicon carbide (SiC:H) with 42% H", "guest": "V", "method": "Plane-wave PAW DFT in our DFT code, at Γ, in fixed periodic cells with one added atom of the guest. Many starts were proposed by a learned potential, and r²SCAN found every structure here, with a cutoff of 330 eV, coarse grids and a held total spin. Energies are single points at those structures, with a free spin and the program's search for lower electronic states, in r²SCAN, r²SCAN+rVV10 and PBEsol at 570 eV, and in HSE06 and DD-PBE0 at 510 eV. (The cutoffs are smooth, and the program's warnings quote their upper ends, 10% higher.) Another method may prefer another site, spin or path than r²SCAN's. DD-PBE0 is PBE0 with 1/ε∞ of exact exchange, here 0.24. A full shell with a wide gap was tested for a magnetic state only in r²SCAN. There is no spin–orbit coupling, and no thermal or zero-point term. A cell's highest filled and lowest empty Kohn–Sham levels are given where they lie at the guest, shifted for its images, which can put them outside the gap.", "cells": "The film is modelled by 5 periodic cells, with no surface, which were chosen from 12 for a low energy and a wide gap. Each was built from chosen groups, with no dangling bond, by Wooten, Winer and Weaire's bond switching on our own rough springs, at a chosen 1.95 g/cm³, so its chemistry is assumed, and a deposited film has more defects. The learned potential PET-MAD-S 1.6 then relaxed each, with or without a brief anneal, and kept whichever of 70 or more local disturbances lowered it, and r²SCAN+rVV10 relaxed it to zero stress. This record uses 3 of them.", "check_against_measurements": "We found no measured energy of solution or charge level to check these against. Ten ions' bonds in silica, two silicate glasses and As₂Se₃ were a mean of 3.7% from those in X-ray absorption, and mostly too long, which missed our mark of 3%. The measured ions have compensating charges nearby, which these lack, and six are in a glass of another composition.", "known_errors": "Cells scatter by a median 0.14 eV, and in 10 trials another seed's first search moved the stablest energy by a mean of 0.15 eV (each about 6% of a typical one), and at worst by 0.65 eV. In cells four times as large, 9 energies at charge +1 moved by a mean of 0.02 eV (about 1%), 16 at +2 by 0.10 eV (2%), and 10 at higher charges by 0.25 eV (5%), and at worst by 0.53 eV. About a tenth of charged sites have a potential that is centred away from the guest, and can be further off. VASP's r²SCAN, at the same structures, differed from 21 energies of solution by a mean of 0.04 eV (1.5%). A search twice as hard found a site over 0.1 eV lower for 16 of 81 charges, and ended that much higher for 3. Real films have rarer and deeper sites, and other defects, than a few small cells do, and their density may differ.", "film_alone": {"atoms_in_a_cell": {"Si": 40, "C": 44, "H": 60}, "density_g_per_cm3": 1.98, "r²SCAN_permittivity_at_Γ_as_a_median_of_three_cells": {"static": 5.76, "optical": 4.25}, "gap_at_Γ_eV": {"r²SCAN": 3.09, "r²SCAN+rVV10": 3.06, "PBEsol": 2.67, "HSE06": 3.7, "DD-PBE0": 4.37}}, "definitions": "An energy of solution is that of moving one atom from its own crystal (bcc V, relaxed in each semilocal method on a dense mesh), or from the vacuum, to the lowest site found in a cell. Any electrons go to or from the middle of that method's gap. A real contact sets another Fermi level, and each eV higher adds the charge × 1 eV, so a negative energy needn't mean that the metal dissolves. A charge is the whole cell's, and needn't be the guest's oxidation state. Its images are corrected by Kumagai and Oba's scheme. Charges from 0 to +3 were tried. A learned potential relaxed over 100 starts in a cell, in its voids and its bonds, and at each charge r²SCAN relaxed the lowest few and some others. The guest replaces no atom, so a slow reaction with the film could end lower. A charge has values only if r²SCAN leaves no loose electron, hole or spin in the film in at least half of the cells, though the film's own bonds may take up or give a pair of electrons. A level under 0 or over the gap lies in a band. Two of the film's atoms count as bonded up to 0.33 Å over their covalent radii's sum, unless both are Si, Ge, B or P and they share two or more N, O or C neighbours. A bond is listed as broken or made only if their distance also changes by over 0.5 Å, and a metal's contacts with metals, Si or Ge aren't listed.", "stablest_charge_at_mid-gap": {"r²SCAN": "0", "r²SCAN+rVV10": "0", "PBEsol": "0", "HSE06": "0", "DD-PBE0": "0"}, "its_mean_energy_of_solution_eV": {"from_its_crystal": {"r²SCAN": 1.23, "r²SCAN+rVV10": 1.2, "PBEsol": 2.05}, "from_the_free_atom": {"r²SCAN": -3.42, "r²SCAN+rVV10": -3.71, "PBEsol": -3.92, "HSE06": -2.88, "DD-PBE0": -2.91}}, "references'_moments_μB": {"the_free_atom": 5.0}, "mean_charge_levels_over_the_valence_edge_eV": {"r²SCAN": {"+3/+2": -0.83, "+2/+1": -0.23, "+1/0": 0.87}, "r²SCAN+rVV10": {"+3/+2": -0.83, "+2/+1": -0.23, "+1/0": 0.89}, "PBEsol": {"+3/+2": -0.93, "+2/+1": -0.23, "+1/0": 1.08}, "HSE06": {"+3/+2": -0.51, "+2/+1": 0.34, "+1/0": 1.08}, "DD-PBE0": {"+3/+2": -0.18, "+2/+1": 0.66, "+1/0": 1.43}}, "methods_agree_on": {"the_stablest_charge": true, "the_sign_from_its_crystal": true, "the_sign_from_the_free_atom": true}, "by_charge": {"0": {"mean_from_its_crystal_eV": {"r²SCAN": 1.23, "r²SCAN+rVV10": 1.2, "PBEsol": 2.05}, "mean_from_the_free_atom_eV": {"r²SCAN": -3.42, "r²SCAN+rVV10": -3.71, "PBEsol": -3.92, "HSE06": -2.88, "DD-PBE0": -2.91}, "r²SCAN_lowest_sites": {"cell 1": {"from_its_crystal_eV": 1.33, "film's_bonds_changed": {"broken": {"Si–C": 2, "C–H": 1}, "made": {"Si–C": 1, "Si–H": 1}}, "neighbours_Å": "H 1.82, C 2.01, C 2.33, Si 2.42, Si 2.71", "cell's_moment_μB": 3.0, "guest's_Hirshfeld_moment_μB": 2.38, "highest_filled_level": {"over_the_film's_valence_edge_eV": 0.62, "share_on_the_guest": 0.52}, "lowest_empty_level": {"over_the_film's_valence_edge_eV": 2.17, "share_on_the_guest": 0.59}, "atoms_within_3.6_Å_of_the_guest_xyz": "H -0.77 -0.63 1.53; C 1.34 1.32 -0.72; C -1.27 1.36 -1.41; Si -1.94 -0.34 -1.41; H 1.67 -1.76 0.97; Si -2.23 -0.08 1.51; Si -0.11 -2.28 -1.47; Si 2.69 0.13 -0.45; Si 0.35 1.50 -2.33; C 2.42 -0.97 1.07; Si 1.12 2.63 0.61; H 0.49 -2.92 -0.27; H 2.21 -0.38 1.97; C -3.14 -0.70 -0.02; H 1.03 1.53 2.90; Si -1.81 3.01 -0.62; Si 1.53 -1.41 -2.90"}, "cell 2": {"from_its_crystal_eV": 0.66, "film's_bonds_changed": {"broken": {"Si–C": 3}, "made": {"Si–Si": 1, "Si–C": 1}}, "neighbours_Å": "H 1.79, H 1.88, C 2.04, C 2.18, C 2.88", "cell's_moment_μB": 3.0, "guest's_Hirshfeld_moment_μB": 2.38, "highest_filled_level": {"over_the_film's_valence_edge_eV": 0.96, "share_on_the_guest": 0.62}, "lowest_empty_level": {"over_the_film's_valence_edge_eV": 2.46, "share_on_the_guest": 0.36}, "atoms_within_3.6_Å_of_the_guest_xyz": "H -0.44 0.34 1.70; H -1.48 -1.15 0.04; C 1.25 1.57 -0.34; C 1.45 -1.34 0.93; Si 0.37 -0.86 2.36; Si -0.89 -2.17 -0.98; C -0.85 -1.04 -2.55; Si 2.23 0.74 -1.71; H -2.43 1.50 0.66; Si 1.25 -2.75 -0.27; Si 0.12 2.80 -1.25; H -0.27 2.39 2.01; H -1.89 -1.44 2.11; Si 2.08 2.17 1.26; H -2.95 0.22 -1.39; Si 3.14 -0.64 0.85; Si 0.89 -0.48 -3.17; Si -2.08 0.50 -2.56; C -1.14 -1.92 2.73"}, "cell 3": {"from_its_crystal_eV": 1.69, "film's_bonds_changed": {"broken": {"Si–C": 2}, "made": {"Si–Si": 1}}, "neighbours_Å": "H 1.95, C 2.07, C 2.11, H 2.27", "cell's_moment_μB": 3.0, "guest's_Hirshfeld_moment_μB": 2.64, "highest_filled_level": {"over_the_film's_valence_edge_eV": 0.84, "share_on_the_guest": 0.79}, "lowest_empty_level": {"over_the_film's_valence_edge_eV": 2.36, "share_on_the_guest": 0.62}, "atoms_within_3.6_Å_of_the_guest_xyz": "H 1.66 1.00 -0.13; C -0.58 -0.97 1.73; C -0.61 1.95 0.52; H 0.39 -1.77 -1.37; H -1.67 -0.99 1.51; Si 1.14 2.22 0.74; H 2.40 -0.64 0.93; H -0.24 -2.01 1.75; H -1.86 0.59 -2.16; H 2.36 -0.79 -1.59; H 0.96 1.97 -2.10; Si -1.19 2.68 -1.07; H -3.08 0.78 1.04; C -2.42 1.48 -1.86; Si -0.31 -0.23 3.40; Si -1.62 2.40 1.96; C 0.18 2.70 -2.35"}}}, "+1": {"mean_from_its_crystal_eV": {"r²SCAN": 1.9, "r²SCAN+rVV10": 1.84, "PBEsol": 2.31}, "mean_from_the_free_atom_eV": {"r²SCAN": -2.75, "r²SCAN+rVV10": -3.07, "PBEsol": -3.66, "HSE06": -2.12, "DD-PBE0": -2.15}, "r²SCAN_lowest_sites": {"cell 1": {"from_its_crystal_eV": 2.29, "charge_correction_in_that_eV": 0.3, "film's_bonds_changed": {"broken": {"Si–C": 2, "C–H": 1}, "made": {"Si–C": 1, "Si–H": 1}}, "neighbours_Å": "H 1.77, C 2.00, H 2.09, Si 2.44, C 2.51", "cell's_moment_μB": 2.0, "guest's_Hirshfeld_moment_μB": 1.82, "highest_filled_level": {"over_the_film's_valence_edge_eV": -0.6, "share_on_the_guest": 0.39}, "lowest_empty_level": {"over_the_film's_valence_edge_eV": 0.99, "share_on_the_guest": 0.47}, "atoms_within_3.6_Å_of_the_guest_xyz": "H -0.75 -0.09 1.60; C 1.17 1.51 -0.58; H 0.04 -2.09 0.02; Si -2.05 0.01 -1.33; Si -0.28 -1.92 -1.49; H 1.65 -1.51 1.14; C -1.34 1.68 -1.30; Si 2.62 0.42 -0.32; C 2.36 -0.68 1.19; Si -2.28 0.26 1.62; Si 0.27 1.80 -2.23; H 2.15 -0.09 2.09; Si 1.02 2.90 0.70; C -3.18 -0.38 0.10; Si 1.49 -1.06 -2.82"}, "cell 2": {"from_its_crystal_eV": 1.35, "charge_correction_in_that_eV": 0.29, "film's_bonds_changed": {"broken": {"Si–C": 3}, "made": {"Si–Si": 1, "Si–C": 1}}, "neighbours_Å": "H 1.77, H 1.87, C 1.99, C 2.02", "cell's_moment_μB": 2.0, "guest's_Hirshfeld_moment_μB": 1.69, "lowest_empty_level": {"over_the_film's_valence_edge_eV": 0.84, "share_on_the_guest": 0.56}, "atoms_within_3.6_Å_of_the_guest_xyz": "H -0.54 0.44 1.63; H -1.64 -0.91 0.04; C 1.01 1.69 -0.28; C 1.33 -1.14 0.99; Si -1.13 -1.97 -1.01; Si 0.22 -0.70 2.44; Si 1.07 -2.54 -0.27; Si 2.05 0.91 -1.68; C -1.08 -0.85 -2.55; Si -0.11 2.94 -1.21; H -2.04 -1.25 2.13; Si 3.04 -0.45 0.90; H -2.62 1.72 0.67; Si 0.68 -0.32 -3.14; H -0.48 2.48 2.06; Si 1.88 2.35 1.32; H -3.17 0.39 -1.37; C -1.30 -1.75 2.75; Si -2.31 0.68 -2.55; C 3.40 -0.07 -0.90"}, "cell 3": {"from_its_crystal_eV": 2.06, "charge_correction_in_that_eV": 0.28, "film's_bonds_changed": {"broken": {"Si–C": 1}}, "neighbours_Å": "H 1.85, H 1.99, C 2.11, Si 2.33, H 2.37, C 2.44, Si 2.48", "cell's_moment_μB": 2.0, "guest's_Hirshfeld_moment_μB": 1.83, "lowest_empty_level": {"over_the_film's_valence_edge_eV": 1.14, "share_on_the_guest": 0.43}, "atoms_within_3.6_Å_of_the_guest_xyz": "H 0.86 -1.16 1.15; H -1.12 -1.49 0.68; C 0.11 1.30 1.67; Si 2.20 0.01 -0.75; H -0.18 -0.22 -2.36; C -1.17 2.07 -0.52; Si 0.86 2.16 -0.84; Si 0.64 -0.25 2.44; Si -1.74 1.54 1.36; H -2.39 -0.95 -1.26; Si -2.01 -1.34 1.96; C -0.74 0.50 -3.00; Si -2.12 1.36 -2.03; C -3.07 -0.12 -1.47; H 2.72 -0.18 -2.14; C -3.12 0.04 1.53; H 0.83 -3.32 -0.66; C -0.91 -0.74 3.36"}}}, "+2": {"mean_from_its_crystal_eV": {"r²SCAN": 3.68, "r²SCAN+rVV10": 3.6, "PBEsol": 3.88}, "mean_from_the_free_atom_eV": {"r²SCAN": -0.97, "r²SCAN+rVV10": -1.31, "PBEsol": -2.09, "HSE06": -0.61, "DD-PBE0": -0.63}, "r²SCAN_lowest_sites": {"cell 1": {"from_its_crystal_eV": 3.91, "charge_correction_in_that_eV": 1.1, "film's_bonds_changed": "none", "neighbours_Å": "H 1.73, H 1.79, H 1.91, H 1.94, C 2.27", "cell's_moment_μB": 3.0, "guest's_Hirshfeld_moment_μB": 2.51, "highest_filled_level": {"over_the_film's_valence_edge_eV": -1.15, "share_on_the_guest": 0.55}, "lowest_empty_level": {"over_the_film's_valence_edge_eV": 0.5, "share_on_the_guest": 0.6}, "atoms_within_3.6_Å_of_the_guest_xyz": "H -0.17 -0.72 -1.56; H 0.45 -1.52 0.83; H -0.94 1.40 0.90; H 0.35 0.94 -1.66; C -2.01 -1.02 0.24; C 1.35 1.29 -1.31; Si -2.10 0.47 1.44; Si -0.80 -2.42 0.45; H 1.22 2.20 -0.73; Si 0.75 -1.90 -1.96; H -2.17 1.40 -1.54; H 2.37 -1.46 1.44; Si 3.01 0.27 -1.00; H -0.40 0.24 3.20; C 2.53 -1.58 -1.35; H -1.66 2.78 -0.57; H 2.08 1.27 2.24; Si -2.98 -0.89 -1.51; C -0.29 -3.26 -1.15; H -1.69 0.58 -2.98; C -1.49 0.29 3.18; C -2.56 0.78 -2.35"}, "cell 2": {"from_its_crystal_eV": 3.3, "charge_correction_in_that_eV": 1.08, "film's_bonds_changed": {"broken": {"Si–C": 3}, "made": {"Si–Si": 1, "Si–C": 1}}, "neighbours_Å": "H 1.85, H 1.85, C 1.95, C 2.04, C 2.58", "cell's_moment_μB": 1.0, "guest's_Hirshfeld_moment_μB": 1.18, "lowest_empty_level": {"over_the_film's_valence_edge_eV": -0.39, "share_on_the_guest": 0.38}, "atoms_within_3.6_Å_of_the_guest_xyz": "H -1.56 -0.92 0.38; H -0.58 0.47 1.69; C 0.92 1.71 0.02; C 1.25 -1.09 1.19; Si -1.18 -2.02 -0.70; C -1.11 -0.80 -2.18; Si 2.03 0.93 -1.41; Si 0.12 -0.63 2.64; Si 1.04 -2.54 -0.02; Si 0.63 -0.31 -2.87; Si -0.22 2.96 -0.92; Si 2.98 -0.43 1.16; H -2.67 1.74 0.98; Si -2.38 0.72 -2.22; H -3.22 0.41 -1.04; Si 1.82 2.38 1.64; C 3.37 -0.05 -0.64; H -0.55 2.45 2.36; H -2.17 -1.13 2.46"}, "cell 3": {"from_its_crystal_eV": 3.81, "charge_correction_in_that_eV": 1.05, "film's_bonds_changed": "none", "neighbours_Å": "H 1.84, H 2.00, C 2.25, C 2.27, C 2.29, C 2.38, Si 2.50, Si 2.57", "cell's_moment_μB": 3.0, "guest's_Hirshfeld_moment_μB": 2.34, "lowest_empty_level": {"over_the_film's_valence_edge_eV": 0.96, "share_on_the_guest": 0.41}, "atoms_within_3.6_Å_of_the_guest_xyz": "H 0.44 0.76 1.61; H -0.71 -1.15 1.47; C -1.30 1.77 -0.52; C -0.16 -1.08 -1.99; C 1.86 -1.18 0.64; Si 1.94 0.63 1.15; C 1.74 1.57 -0.44; Si -0.89 0.83 -2.18; Si 1.08 -2.16 -0.88; H -2.22 -1.26 0.48; C -1.69 -1.67 1.35; Si 0.24 2.84 -0.22; Si -2.64 1.50 0.87; H -1.02 1.29 2.72; H -1.98 2.40 -1.12; Si 1.96 1.26 -2.35; C -2.05 0.97 2.58; H 0.26 3.29 1.19; Si -1.98 -1.56 -2.47; Si 1.55 -2.02 2.44"}}}, "+3": {"mean_from_its_crystal_eV": {"r²SCAN": 6.05, "r²SCAN+rVV10": 5.97, "PBEsol": 6.15}, "mean_from_the_free_atom_eV": {"r²SCAN": 1.4, "r²SCAN+rVV10": 1.05, "PBEsol": 0.18, "HSE06": 1.75, "DD-PBE0": 1.73}, "r²SCAN_lowest_sites": {"cell 1": {"from_its_crystal_eV": 6.19, "charge_correction_in_that_eV": 2.31, "film's_bonds_changed": {"broken": {"Si–Si": 1, "C–H": 1}, "made": {"Si–H": 2}}, "neighbours_Å": "H 1.77, C 2.01, H 2.09, C 2.21, C 2.41, Si 2.41, C 2.58, Si 2.71", "cell's_moment_μB": 2.0, "guest's_Hirshfeld_moment_μB": 1.75, "lowest_empty_level": {"over_the_film's_valence_edge_eV": -1.06, "share_on_the_guest": 0.65}, "atoms_within_3.6_Å_of_the_guest_xyz": "H -1.74 -0.35 -0.06; C -0.71 1.72 -0.77; H -0.30 -0.20 -2.06; C 0.09 -0.49 2.15; C 1.99 1.26 0.50; Si 1.88 -0.44 1.44; C 1.96 -1.67 -0.07; C -0.21 -1.29 -2.23; Si 0.32 -2.54 -0.90; H -2.45 1.17 0.86; Si 0.93 2.64 -0.54; Si -2.51 -1.67 0.08; C -1.11 -2.83 0.41; Si -1.70 2.56 0.52; H 2.95 1.21 -0.03; H 2.17 1.87 1.38; Si -0.42 1.35 2.86; Si -0.52 -2.39 2.12; H 0.60 -1.36 -2.96; Si -2.04 1.67 -2.12; H 2.85 0.35 -1.85"}, "cell 2": {"from_its_crystal_eV": 5.76, "charge_correction_in_that_eV": 2.33, "film's_bonds_changed": {"broken": {"Si–Si": 1, "Si–C": 3}, "made": {"Si–Si": 1, "Si–C": 1}}, "neighbours_Å": "H 1.81, H 1.81, C 2.01, C 2.13, C 2.70", "cell's_moment_μB": 2.0, "guest's_Hirshfeld_moment_μB": 1.68, "lowest_empty_level": {"over_the_film's_valence_edge_eV": -0.76, "share_on_the_guest": 0.32}, "atoms_within_3.6_Å_of_the_guest_xyz": "H -0.52 0.50 1.66; H -1.57 -0.87 0.25; C 1.29 -1.09 1.11; C 0.95 1.89 -0.29; Si -1.15 -1.97 -0.82; Si 0.17 -0.64 2.56; C -1.09 -0.81 -2.33; Si 1.06 -2.52 -0.13; Si 2.04 0.94 -1.59; Si 0.67 -0.33 -2.99; Si -0.38 2.97 -0.98; Si 3.00 -0.40 1.04; H -2.64 1.70 0.87; H -2.12 -1.14 2.34; H -0.54 2.46 2.25; Si 1.84 2.42 1.48; Si -2.37 0.67 -2.35; H -3.22 0.38 -1.17; C 3.37 0.00 -0.76"}, "cell 3": {"from_its_crystal_eV": 6.21, "charge_correction_in_that_eV": 2.28, "film's_bonds_changed": "none", "neighbours_Å": "H 1.84, H 2.01, C 2.24, C 2.25, C 2.29, C 2.37, Si 2.49, Si 2.56", "cell's_moment_μB": 2.0, "guest's_Hirshfeld_moment_μB": 2.27, "atoms_within_3.6_Å_of_the_guest_xyz": "H 0.42 0.75 1.63; H -0.72 -1.14 1.50; C -0.18 -1.08 -1.95; C -1.30 1.77 -0.47; C 1.84 -1.18 0.68; Si 1.93 0.63 1.18; C 1.72 1.57 -0.41; Si -0.94 0.86 -2.14; Si 1.08 -2.17 -0.82; H -2.24 -1.25 0.53; C -1.70 -1.66 1.39; Si 0.24 2.85 -0.18; Si -2.65 1.51 0.92; H -1.02 1.30 2.76; Si 1.95 1.27 -2.31; H -1.99 2.42 -1.06; C -2.05 0.98 2.63; Si -2.02 -1.55 -2.43; H 0.26 3.31 1.23; Si 1.54 -2.02 2.48; C 0.30 1.84 -3.07"}}}}, "doubts": ["Some of these results are doubtful; see the notes after them."], "notes_on_the_results": {"doubts": ["No lower charge than the stablest was tried.", "At charge 0 in cell 3, the film ends 0.07 eV lower in r²SCAN once the guest is taken out again, and that gain isn't counted.", "At charge +2, the cells' sites rank quite differently in HSE06 and DD-PBE0 than in r²SCAN, so the mean there is probably too high, and its levels unsure.", "At charge +3 in cell 3, in r²SCAN, r²SCAN+rVV10, PBEsol, HSE06 and DD-PBE0, a hole lies in the film, or in a new bond between its anions."]}, "run_times": ["the guest's starting places, by geometry alone, 3 runs: 14 to 17 s each on 4 vCPUs (AMD EPYC 9755).", "relaxations with a learned potential, and not DFT, 24 runs (145 atoms): 3 to 43 s each on one shared H100.", "relaxations at each charge, in r²SCAN at the searches' cutoff, in our DFT code, 3 runs (145 atoms): 190 to 225 s each on one H100.", "single points in r²SCAN, then r²SCAN+rVV10, then PBEsol, with the search for lower states, in our DFT code, 15 runs (144 to 145 atoms): 31 to 373 s each on 8 vCPUs (AMD EPYC, AMD EPYC 9755).", "single points in HSE06, then DD-PBE0, with the search for lower states, in our DFT code, 3 runs (144 atoms): 13 to 19 s each on one H200.", "relaxations at each charge, in r²SCAN at the searches' cutoff, in our DFT code, 2 runs (145 atoms): 630 to 1,509 s each on 4 vCPUs (AMD EPYC 9755).", "single points in HSE06, then DD-PBE0, with the search for lower states, in our DFT code, 12 runs (145 atoms): 27 to 54 s each on one H100.", "relaxations of the film with the guest taken out, in r²SCAN at the searches' cutoff, in our DFT code, 3 runs (144 atoms): 274 to 387 s each on 4 vCPUs (AMD EPYC 9755).", "single points in r²SCAN, with the search for lower states, in our DFT code, 3 runs (144 atoms): 82 to 208 s each on 8 vCPUs (AMD EPYC 9755).", "the free atom in r²SCAN, in our DFT code (1 atoms): 92 s on 8 vCPUs (AMD EPYC).", "the free atom in r²SCAN+rVV10, in our DFT code (1 atoms): 97 s on 8 vCPUs (AMD EPYC).", "the free atom in PBEsol, in our DFT code (1 atoms): 85 s on 8 vCPUs (AMD EPYC).", "the free atom in HSE06, in our DFT code (1 atoms): 114 s on 8 vCPUs (AMD EPYC).", "the free atom in DD-PBE0, in our DFT code (1 atoms): 175 s on 8 vCPUs (AMD EPYC 9755).", "the guest's own crystal, relaxed in r²SCAN, in our DFT code (1 atoms): 15 s on 8 vCPUs (AMD EPYC).", "the guest's own crystal, relaxed in r²SCAN+rVV10, in our DFT code (1 atoms): 14 s on 8 vCPUs (AMD EPYC).", "the guest's own crystal, relaxed in PBEsol, in our DFT code (1 atoms): 9 s on 8 vCPUs (AMD EPYC)."]}